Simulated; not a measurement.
{"formula": "Hf2ON2", "space_group": "P1", "property": "electric field gradients and quadrupole couplings", "method": {"name": "r²SCAN", "program": "dft", "known_error": "In our tests on 74 crystals, 83 quadrupole couplings of various elements lay typically 10% from the measured ones, and within 25% four times in five, though small ones can be far off."}, "notes": ["The gradients are for atoms at rest. Vzz is the tensor's principal value of largest size. A coupling is the size of eQVzz/h, for the isotope's tabulated quadrupole moment Q (Stone, IAEA, INDC(NDS)-0833, 2021). A site's number counts its element's sites in the structure's order.", "Spin–orbit coupling is left out, which can move the gradients at and beside Hf. In our tests it moved some heavy elements' by next to nothing, and Bi's in Bi₂Se₃ by over half.", "The remaining notes are on the crystal's structure and ground state.", "The gap in r²SCAN is typically 20 to 30% too narrow, by our tests."], "caution": "Some of these results are doubtful; see the notes after them.", "values": {"sites": {"Hf1": {"Vzz_1e21_V_per_m2": -27.1, "asymmetry": 0.49, "isotope": "177Hf", "quadrupole_coupling_size_MHz": 2210, "highest_NQR_line_MHz": 462}, "Hf2": {"Vzz_1e21_V_per_m2": -15.5, "asymmetry": 0.65, "isotope": "177Hf", "quadrupole_coupling_size_MHz": 1267, "highest_NQR_line_MHz": 259}, "Hf3": {"Vzz_1e21_V_per_m2": -17.1, "asymmetry": 0.39, "isotope": "177Hf", "quadrupole_coupling_size_MHz": 1393, "highest_NQR_line_MHz": 294}, "Hf4": {"Vzz_1e21_V_per_m2": -22.7, "asymmetry": 0.54, "isotope": "177Hf", "quadrupole_coupling_size_MHz": 1852, "highest_NQR_line_MHz": 385}, "Hf5": {"Vzz_1e21_V_per_m2": 29.6, "asymmetry": 0.31, "isotope": "177Hf", "quadrupole_coupling_size_MHz": 2412, "highest_NQR_line_MHz": 512}, "Hf6": {"Vzz_1e21_V_per_m2": 31.5, "asymmetry": 0.38, "isotope": "177Hf", "quadrupole_coupling_size_MHz": 2567, "highest_NQR_line_MHz": 542}, "Hf7": {"Vzz_1e21_V_per_m2": -23.7, "asymmetry": 0.99, "isotope": "177Hf", "quadrupole_coupling_size_MHz": 1932, "highest_NQR_line_MHz": 370}, "Hf8": {"Vzz_1e21_V_per_m2": -25.7, "asymmetry": 0.89, "isotope": "177Hf", "quadrupole_coupling_size_MHz": 2090, "highest_NQR_line_MHz": 410}, "Hf9": {"Vzz_1e21_V_per_m2": -11.1, "asymmetry": 0.21, "isotope": "177Hf", "quadrupole_coupling_size_MHz": 908, "highest_NQR_line_MHz": 194}, "Hf10": {"Vzz_1e21_V_per_m2": -16.3, "asymmetry": 0.67, "isotope": "177Hf", "quadrupole_coupling_size_MHz": 1327, "highest_NQR_line_MHz": 271}, "Hf11": {"Vzz_1e21_V_per_m2": -29.9, "asymmetry": 0.71, "isotope": "177Hf", "quadrupole_coupling_size_MHz": 2436, "highest_NQR_line_MHz": 494}, "Hf12": {"Vzz_1e21_V_per_m2": -17.1, "asymmetry": 0.85, "isotope": "177Hf", "quadrupole_coupling_size_MHz": 1393, "highest_NQR_line_MHz": 275}, "Hf13": {"Vzz_1e21_V_per_m2": 32.2, "asymmetry": 0.36, "isotope": "177Hf", "quadrupole_coupling_size_MHz": 2621, "highest_NQR_line_MHz": 554}, "Hf14": {"Vzz_1e21_V_per_m2": 29.1, "asymmetry": 0.31, "isotope": "177Hf", "quadrupole_coupling_size_MHz": 2369, "highest_NQR_line_MHz": 503}, "Hf15": {"Vzz_1e21_V_per_m2": -24.0, "asymmetry": 0.56, "isotope": "177Hf", "quadrupole_coupling_size_MHz": 1955, "highest_NQR_line_MHz": 405}, "Hf16": {"Vzz_1e21_V_per_m2": -18.4, "asymmetry": 0.51, "isotope": "177Hf", "quadrupole_coupling_size_MHz": 1500, "highest_NQR_line_MHz": 313}, "O1": {"Vzz_1e21_V_per_m2": 1.68, "asymmetry": 0.97, "isotope": "17O", "quadrupole_coupling_size_MHz": 1.04, "highest_NQR_line_MHz": 0.276}, "O2": {"Vzz_1e21_V_per_m2": 1.83, "asymmetry": 0.99, "isotope": "17O", "quadrupole_coupling_size_MHz": 1.14, "highest_NQR_line_MHz": 0.301}, "O3": {"Vzz_1e21_V_per_m2": 2.02, "asymmetry": 0.86, "isotope": "17O", "quadrupole_coupling_size_MHz": 1.25, "highest_NQR_line_MHz": 0.339}, "O4": {"Vzz_1e21_V_per_m2": -2.28, "asymmetry": 0.91, "isotope": "17O", "quadrupole_coupling_size_MHz": 1.41, "highest_NQR_line_MHz": 0.379}, "O5": {"Vzz_1e21_V_per_m2": -2.0, "asymmetry": 0.67, "isotope": "17O", "quadrupole_coupling_size_MHz": 1.24, "highest_NQR_line_MHz": 0.346}, "O6": {"Vzz_1e21_V_per_m2": 1.81, "asymmetry": 0.98, "isotope": "17O", "quadrupole_coupling_size_MHz": 1.12, "highest_NQR_line_MHz": 0.298}, "O7": {"Vzz_1e21_V_per_m2": 1.9, "asymmetry": 0.89, "isotope": "17O", "quadrupole_coupling_size_MHz": 1.18, "highest_NQR_line_MHz": 0.317}, "O8": {"Vzz_1e21_V_per_m2": 1.76, "asymmetry": 0.99, "isotope": "17O", "quadrupole_coupling_size_MHz": 1.09, "highest_NQR_line_MHz": 0.288}, "N1": {"Vzz_1e21_V_per_m2": 1.09, "asymmetry": 0.67, "Vzz_axis": "at 81° to its shortest bond (to Hf)", "isotope": "14N", "quadrupole_coupling_size_MHz": 0.539, "highest_NQR_line_MHz": 0.494}, "N2": {"Vzz_1e21_V_per_m2": 1.75, "asymmetry": 0.25, "Vzz_axis": "at 64° to its shortest bond (to Hf)", "isotope": "14N", "quadrupole_coupling_size_MHz": 0.867, "highest_NQR_line_MHz": 0.704}, "N3": {"Vzz_1e21_V_per_m2": 1.2, "asymmetry": 0.39, "Vzz_axis": "at 63° to its shortest bond (to Hf)", "isotope": "14N", "quadrupole_coupling_size_MHz": 0.593, "highest_NQR_line_MHz": 0.503}, "N4": {"Vzz_1e21_V_per_m2": 1.5, "asymmetry": 0.7, "Vzz_axis": "at 57° to its shortest bond (to Hf)", "isotope": "14N", "quadrupole_coupling_size_MHz": 0.742, "highest_NQR_line_MHz": 0.686}, "N5": {"Vzz_1e21_V_per_m2": -1.05, "asymmetry": 0.98, "isotope": "14N", "quadrupole_coupling_size_MHz": 0.517, "highest_NQR_line_MHz": 0.514}, "N6": {"Vzz_1e21_V_per_m2": -1.76, "asymmetry": 1.0, "isotope": "14N", "quadrupole_coupling_size_MHz": 0.872, "highest_NQR_line_MHz": 0.871}, "N7": {"Vzz_1e21_V_per_m2": 1.48, "asymmetry": 0.28, "Vzz_axis": "at 73° to its shortest bond (to Hf)", "isotope": "14N", "quadrupole_coupling_size_MHz": 0.729, "highest_NQR_line_MHz": 0.599}, "N8": {"Vzz_1e21_V_per_m2": 1.25, "asymmetry": 0.35, "Vzz_axis": "at 82° to its shortest bond (to Hf)", "isotope": "14N", "quadrupole_coupling_size_MHz": 0.618, "highest_NQR_line_MHz": 0.517}, "N9": {"Vzz_1e21_V_per_m2": 1.87, "asymmetry": 0.26, "Vzz_axis": "at 72° to its shortest bond (to Hf)", "isotope": "14N", "quadrupole_coupling_size_MHz": 0.922, "highest_NQR_line_MHz": 0.752}, "N10": {"Vzz_1e21_V_per_m2": -1.07, "asymmetry": 0.56, "Vzz_axis": "at 53° to its shortest bond (to Hf)", "isotope": "14N", "quadrupole_coupling_size_MHz": 0.53, "highest_NQR_line_MHz": 0.472}, "N11": {"Vzz_1e21_V_per_m2": 1.48, "asymmetry": 0.78, "Vzz_axis": "at 87° to its shortest bond (to Hf)", "isotope": "14N", "quadrupole_coupling_size_MHz": 0.73, "highest_NQR_line_MHz": 0.689}, "N12": {"Vzz_1e21_V_per_m2": 1.39, "asymmetry": 0.58, "Vzz_axis": "at 66° to its shortest bond (to Hf)", "isotope": "14N", "quadrupole_coupling_size_MHz": 0.688, "highest_NQR_line_MHz": 0.616}, "N13": {"Vzz_1e21_V_per_m2": 1.3, "asymmetry": 0.27, "Vzz_axis": "at 31° to its shortest bond (to Hf)", "isotope": "14N", "quadrupole_coupling_size_MHz": 0.644, "highest_NQR_line_MHz": 0.527}, "N14": {"Vzz_1e21_V_per_m2": 1.67, "asymmetry": 0.05, "Vzz_axis": "at 82° to its shortest bond (to Hf)", "isotope": "14N", "quadrupole_coupling_size_MHz": 0.826, "highest_NQR_line_MHz": 0.629}, "N15": {"Vzz_1e21_V_per_m2": 1.15, "asymmetry": 0.65, "Vzz_axis": "at 83° to its shortest bond (to Hf)", "isotope": "14N", "quadrupole_coupling_size_MHz": 0.568, "highest_NQR_line_MHz": 0.518}, "N16": {"Vzz_1e21_V_per_m2": 1.72, "asymmetry": 0.61, "Vzz_axis": "at 66° to its shortest bond (to Hf)", "isotope": "14N", "quadrupole_coupling_size_MHz": 0.848, "highest_NQR_line_MHz": 0.764}}}, "structure": {"cell": {"a": 8.683, "b": 8.705, "c": 8.712, "alpha": 109.57, "beta": 109.33, "gamma": 109.35}, "sites": [["Hf", "1a", 0, 0, 0], ["Hf", "1a", 0.0003, 0.4916, 0.4921], ["Hf", "1a", 0.0369, 0.7438, 0.2164], ["Hf", "1a", 0.2193, 0.9604, 0.6694], ["Hf", "1a", 0.2466, 0.1957, 0.4626], ["Hf", "1a", 0.2621, 0.709, 0.9718], ["Hf", "1a", 0.2957, 0.469, 0.247], ["Hf", "1a", 0.4788, 0.6843, 0.717], ["Hf", "1a", 0.5048, 0.4331, 0.934], ["Hf", "1a", 0.5065, 0.9269, 0.4266], ["Hf", "1a", 0.5469, 0.2432, 0.2115], ["Hf", "1a", 0.7193, 0.9617, 0.1769], ["Hf", "1a", 0.7478, 0.7153, 0.4523], ["Hf", "1a", 0.7673, 0.216, 0.962], ["Hf", "1a", 0.79, 0.4543, 0.7489], ["Hf", "1a", 0.9704, 0.184, 0.7107], ["O", "1a", 0.0179, 0.7496, 0.9455], ["O", "1a", 0.2104, 0.4401, 0.4549], ["O", "1a", 0.2755, 0.7613, 0.7341], ["O", "1a", 0.2937, 0.2071, 0.2332], ["O", "1a", 0.4782, 0.1553, 0.9281], ["O", "1a", 0.5274, 0.4521, 0.6781], ["O", "1a", 0.7383, 0.4704, 0.4967], ["O", "1a", 0.9931, 0.9317, 0.7363], ["N", "1a", 0.026, 0.4436, 0.721], ["N", "1a", 0.0301, 0.253, 0.9959], ["N", "1a", 0.2245, 0.2214, 0.703], ["N", "1a", 0.2389, 0.6622, 0.1839], ["N", "1a", 0.3023, 0.9864, 0.4774], ["N", "1a", 0.4758, 0.9847, 0.1961], ["N", "1a", 0.4913, 0.6747, 0.9689], ["N", "1a", 0.5161, 0.479, 0.1885], ["N", "1a", 0.5269, 0.72, 0.5061], ["N", "1a", 0.7078, 0.1802, 0.6895], ["N", "1a", 0.7224, 0.9386, 0.9143], ["N", "1a", 0.7707, 0.95, 0.4288], ["N", "1a", 0.7838, 0.4858, 0.0023], ["N", "1a", 0.8016, 0.2511, 0.2367], ["N", "1a", 0.9848, 0.6998, 0.4229], ["N", "1a", 0.9875, 0.9756, 0.2339]], "relaxed_in": "r²SCAN", "starting_structure": "a calculated one from the Materials Project"}, "ground_state": {"method": "r²SCAN", "program": "dft", "energy_above_hull_meV_per_atom": 1, "magnetic_order": "none"}, "notes_on_the_results": {"notes": ["By Löwdin's projections, N2's p orbital along the axis of Vzz holds 1.41 electrons, and the two across it 1.45 each on average; N6's p orbital along the axis of Vzz holds 1.46 electrons, and the two across it 1.42 each on average; N9's p orbital along the axis of Vzz holds 1.41 electrons, and the two across it 1.46 each on average. These counts move charge from anions to cations, so they compare only between sites with like neighbours, and to about 0.03 electron. In our tests an imbalance of under 0.2 electron followed the gradient poorly.", "Where the asymmetry is near 1, Vzz's sign and axis say little."]}, "run_times": {"this_property": ["r²SCAN single point with electric field gradients (40 atoms, 96 k-points): 81 s on 16 vCPUs (AMD EPYC).", "r²SCAN single point (40 atoms, 96 k-points): 2.0 min on 16 vCPUs (AMD EPYC).", "Together these used 53 vCPU-minutes."]}}